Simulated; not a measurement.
{"step": "Ta(CH3O)3(NH3)* → Ta(CH3O)2(NH3)* + CH3O*", "face": "ε-TaN(10-11)", "about": "Part of a network of reactions for the thermal atomic layer deposition of TaN on itself. The slab was cut from the crystal at rev-vdW-DF2's lattice (a = 5.210, c = 2.913 Å), and is 9.2 Å thick, with its lowest 58% of atoms held and N outermost. In rev-vdW-DF2 it had the lowest surface energy of 12 endings with the film's own formula, of 4 low-index faces that aren't polar, each in its smallest cell. In rev-vdW-DF2's tests of this slab with Cl, CO and an adatom, a finer k-mesh than the energies' moved an energy of adsorption by up to 0.02 eV (0.7%), a wider cell (where the site was the same) by 0.006 eV (0.3%), and more held layers by 0.03 eV (1.1%), where the percentages are of those energies' mean size. Vibrations are taken on a rigid slab, so by the reduced mass the stretch of a bond to one of its N, other than H's, can be a quarter or more too low. The film is taken to be this form of the crystal, though it may grow in another, or be amorphous.", "method": "Plane-wave PAW DFT in our DFT code. rev-vdW-DF2 made the structures and vibrations, from starts that learned potentials proposed, and r²SCAN+rVV10, optB88-vdW and RPBE are single points on those structures. optB88-vdW is close kin to rev-vdW-DF2, so their agreement shows little, and RPBE has no dispersion, so it binds large fragments too weakly. A star marks what is adsorbed. Each fragment is alone in its cell on a clean face, where a film that grows is crowded and rough. Energies are electronic, with no zero-point energy unless they say so. The slab is Ta48N48, with its lowest 56 atoms held, in a cell of 1.12 nm² by 27.5 Å, with a dipole correction. Its k-mesh is 2×2 shifted for structures and 3×3 shifted for energies, which are extrapolated from a Gaussian smearing of 0.2 eV. Each energy had a search for lower electronic states. rev-vdW-DF2's also tested for a magnet, and the other methods have spin only where it found one. Wavenumbers are with the slab held still, so by the reduced mass the stretch of a bond to one of its atoms is too low, by up to about half where that atom is much the lighter. Reactants and products are each at their lowest found, and apart, from runs that aren't among those timed here. Atoms count as bonded within 1.22 times the sum of their covalent radii plus 0.1 Å, and hollows of different stacking aren't told apart.", "search": "The learned potential PET-MAD began 18 scans and 40 guesses with the bonds half made, and refined the lowest, which it also tried at 24 other places. Another learned potential climbed from 32 copies of the lowest tops. DFT tried 4 of the lowest paths, and a lower one may exist. Moves between sites and conformers are taken to be faster than the step. One calculator jumped between all these structures, which is the likely cause of any warning on its trajectory's energy.", "known_errors": ["Against 15 barriers of small molecules on Ru, Rh, Ir and NiAl, derived from measurements (three are those of functionals that match molecular beams, one of them RPBE), the mean absolute error was 0.41 eV (46% of the mean size) in rev-vdW-DF2, 0.50 (55%) in r²SCAN+rVV10, 0.35 (39%) in optB88-vdW and 0.16 (18%) in RPBE. On average rev-vdW-DF2 put the 7 from the gas 0.56 eV (77%) too low, the 5 splittings on the surface 0.29 eV (31%) too low and the 3 recombinations 0.28 eV (22%) too high. In rev-vdW-DF2, 29 differences between them of over 0.2 eV (0.87 on average) were 58% off, and 86% had the right sign. So rev-vdW-DF2 missed our pass mark (0.2 eV and 25%, with differences under 50% off and 85% right in sign). RPBE met it. Trends between faces are barely tested. No measured case had a halogen, a precursor or a large ligand, or was on Mo or a silicide.", "In all 26 whole reactions that were checked against tabulated enthalpies (of metal halides, carbonyls and RuO₄), all four methods put the way from the gaseous precursor to the film too far uphill, by a mean 1.6 to 1.9 eV a molecule (47% to 57% of the mean size). Their spread doesn't show this error, and how it's shared among the steps is unknown.", "A random 162 steps were searched again on PET-MAD alone, about three times as hard and from another seed. In rev-vdW-DF2 its top was over 0.1 eV lower (about 14% of a typical barrier) in 24, and that much higher in 11. Only 10 of the lower ones were converged saddles that lead to the products, and those were at most 0.5 eV lower.", "As a test of the program alone, VASP made r²SCAN+rVV10 single points on the same structures for 1099 steps of smaller fragments without spin. Its barriers differed from our DFT code's by a mean 0.004 eV (0.6% of their mean size), and by at most 0.03."], "outcome": "The top is a saddle that was converged on DFT's forces, with a negative curvature along its mode. DFT relaxations from its two sides gave the structures before and after it. Those could stop at 0.05 eV/Å, so either may be a shelf and no true minimum.", "top_above_the_reactants_eV": {"r²SCAN+rVV10": 0.54, "optB88-vdW": 0.48, "RPBE": 0.03}, "reaction_energy_eV": {"rev-vdW-DF2": -0.57, "r²SCAN+rVV10": -0.61, "optB88-vdW": -0.51, "RPBE": -0.92, "range": "0.41 eV, 63% of their mean size (0.10 eV without RPBE)", "signs": "agree"}, "rates": {"about": "By transition-state theory, at kT/h over the highest in free energy of the top and the two sides, with no tunnelling, diffusion or count of equivalent paths. Where two fragments meet, a constant is per site, and is to be multiplied by both coverages. The adsorbate's atoms vibrate harmonically on a rigid slab, with imaginary modes and those under 50 cm⁻¹ raised to that, which understates the entropy of what is loosely bound.", "°C": [200, 300, 400], "forward": {"rev-vdW-DF2_zero_point_change_to_the_top_eV": -0.06, "rev-vdW-DF2_prefactor_over_the_top_at_300_°C_per_s": "6.5e+14", "log10_rate_constant_per_s": {"rev-vdW-DF2": [10.1, 11.0, 11.7], "r²SCAN+rVV10": [9.6, 10.6, 11.3], "optB88-vdW": [10.3, 11.1, 11.8], "RPBE": [13.0, 13.1, 13.1], "range": [3.4, 2.5, 1.8], "range_without_RPBE": [0.7, 0.5, 0.5]}}, "backward": {"rev-vdW-DF2_zero_point_change_to_the_top_eV": -0.04, "rev-vdW-DF2_prefactor_over_the_top_at_300_°C_per_s": "2.9e+13", "log10_rate_constant_per_s": {"rev-vdW-DF2": [2.6, 4.5, 5.9], "r²SCAN+rVV10": [1.6, 3.7, 5.2], "optB88-vdW": [3.3, 5.1, 6.4], "RPBE": [1.7, 3.5, 4.7], "range": [1.7, 1.6, 1.7], "range_without_RPBE": [1.7, 1.4, 1.2]}}}, "in_rev-vdW-DF2": {"apart": {"Ta(CH3O)3(NH3)*": "Ta to 1 N and 4 Ta; O to 1 Ta (×3)", "Ta(CH3O)2(NH3)*": "Ta to 2 N and 4 Ta; O to 1 Ta", "CH3O*": "O to 2 Ta"}, "along_the_path": {"before": {"eV_against_the_top_on_the_structures_mesh": -0.13, "parting_Ta1–O6_Å": 2.17, "bonded": "Ta to 2 N and 4 Ta; O to 1 Ta (×2)"}, "top": {"eV_against_the_top_on_the_structures_mesh": 0.0, "parting_Ta1–O6_Å": 2.65, "bonded": "Ta to 2 N and 4 Ta; O to 1 Ta (×2)"}, "after": {"eV_against_the_top_on_the_structures_mesh": -1.06, "parting_Ta1–O6_Å": 4.3, "bonded": "Ta to 2 N and 4 Ta; O to 1 Ta (×2)"}}, "at_the_top": {"bonds_to_the_slab_Å": {"Ta1–N(s)": [2.14, 2.23], "Ta1–Ta(s)": [2.67, 3.2, 3.48, 3.5], "O6–Ta(s)": [2.01], "O11–Ta(s)": [2.14]}, "own_bonds_Å": {"Ta1–O6": 2.65, "C2–O6": 1.42, "Ta1–O11": 2.12, "C7–O11": 1.44, "Ta1–O16": 1.97, "C12–O16": 1.41, "Ta1–N17": 2.32}, "bader_charge_e": 0.17, "bader_charges_e": {"Ta1": 2.04, "O6": -1.18, "C7": 0.45, "O11": -1.19, "C12": 0.53, "O16": -1.14, "N17": -1.1}, "work_function_eV": {"clean": 4.28, "with_it": 2.98}, "d_band_centre_of_the_bonded_atoms_when_clean_eV": 0.9, "largest_move_of_a_slab_atom_Å": 0.18, "wavenumbers_cm-1": "125i 50 53 60 74 85 88 90 114 115 121 151 161 166 170 195 196 209 243 258 316 345 419 432 477 605 647 991 1024 1061 1127 1128 1131 1138 1142 1158 1180 1407 1411 1414 1432 1433 1437 1438 1444 1448 1563 1591 2835 2890 2918 2918 2951 2955 2985 2989 3008 3246 3350 3413", "structure_Å": "Ta1 0.00 0.00 1.10; C2 -2.89 1.68 2.61; H3 -2.65 0.88 3.33; H4 -2.59 2.65 3.04; H5 -3.98 1.70 2.44; O6 -2.21 1.43 1.39; C7 2.59 -0.98 2.62; H8 1.82 -0.93 3.40; H9 3.45 -0.34 2.87; H10 2.95 -2.02 2.50; O11 2.03 -0.55 1.37; C12 -1.59 -1.83 3.03; H13 -2.54 -1.79 2.46; H14 -1.84 -1.87 4.10; H15 -1.07 -2.77 2.75; O16 -0.79 -0.70 2.76; N17 0.48 1.80 2.48; H18 1.48 2.04 2.51; H19 0.00 2.62 2.09; H20 0.15 1.62 3.44; Ta(s) -1.02 -0.32 -1.35; Ta(s) 0.91 2.31 -0.91; N(s) 1.01 0.27 -0.87; Ta(s) 3.12 -0.31 -0.46; Ta(s) -2.16 2.24 -0.45; N(s) -0.53 -1.83 0.14"}}, "run_times": ["a search for a fragment's poses with the learned potential PET-MAD (116 atoms): 1,242 s on 16 vCPUs (AMD EPYC).", "a search for a step's saddles with the learned potential PET-MAD (116 atoms): 1,837 s on 16 vCPUs (AMD EPYC).", "rev-vdW-DF2 search for a saddle and its ends in our DFT code, with the learned potential PET-MAD choosing the steps, 2 runs (116 atoms): 1,746 to 1,807 s each on 16 vCPUs (AMD EPYC, Intel Xeon).", "rev-vdW-DF2 relaxation of a slab in our DFT code (96 atoms): 72 s on 16 vCPUs (AMD EPYC).", "rev-vdW-DF2 single point on a slab in our DFT code, with a search for lower electronic states, 3 runs (96 to 116 atoms): 88 to 1,708 s each on 16 vCPUs (AMD EPYC, Intel Xeon).", "r²SCAN+rVV10 single point on a slab in our DFT code, with a search for lower electronic states, 2 runs (96 to 116 atoms): 280 to 519 s each on 16 vCPUs (AMD EPYC).", "optB88-vdW single point on a slab in our DFT code, with a search for lower electronic states, 2 runs (96 to 116 atoms): 127 to 407 s each on 16 vCPUs (Intel Xeon).", "RPBE single point on a slab in our DFT code, with a search for lower electronic states, 2 runs (96 to 116 atoms): 95 to 103 s each on 16 vCPUs (AMD EPYC, Intel Xeon).", "searches for saddles and their ends with a learned potential, and not DFT (116 atoms): 40 s on one shared H100.", "rev-vdW-DF2 force constants of an adsorbate by finite differences in our DFT code, 4 runs (116 atoms): 660 to 1,429 s each on 16 vCPUs (AMD EPYC)."]}